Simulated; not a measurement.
{"formula": "Sc2Ti4Ni3N3", "space_group": "C2/c", "property": "relaxed structure and formation energy", "method": {"name": "r²SCAN", "program": "dft", "known_error": "On compounds other than oxides and halides in our tests, it missed measured formation enthalpies by 0.06 eV per atom and volumes by 1.6% on average. Its competing phases and elements may have used any of our builds. Put on one zero, their energies agreed within 0.13 meV per atom in nine of ten, but about one magnetic run in fifty ended in another state."}, "notes": ["A learned potential took the relaxation's first steps, and DFT finished it. No distortion of lower symmetry was looked for, except any that an order of spins or orbitals brings, so the crystal may be unstable against one.", "The hull is built from a list of measured and predicted phases of these elements, in the same method. Most of those were relaxed by a learned potential and then loosely by DFT, which in a few left the potential's cell as it was.", "In our tests the cohesive energies of 22 transition metals missed by 0.4 eV per atom on average, and a compound carries its elements' errors in proportion.", "The states at the Fermi level are averaged over about 0.1 eV.", "A label such as Ti1 counts that element's sites, in the structure's order.", "Our list of phases has no other structure of this formula, so none was compared."], "values": {"formation_energy_eV_per_atom": -1.186, "energy_above_hull_meV_per_atom": 102, "cohesive_energy_eV_per_atom": 5.78, "band_gap_eV": 0.0, "states_at_fermi_level_per_eV_per_atom": 0.6, "unenhanced_sommerfeld_coefficient_mJ_per_K2_per_mol_of_atoms": 1.42, "density_g_per_cm3": 5.61, "volume_Å3_per_atom": 12.32, "magnetic_order": "none", "dimensions_of_bonding": 3, "is_polar": false, "nearest_neighbours_Å": {"Ti–N": 2.04, "Sc–N": 2.3, "Ti–Ni": 2.53}, "neighbours": {"Sc": "3 N (1 at 2.30 and 2 at 2.31 Å), 8 Ti at 2.98 to 3.13 Å, 6 Ni at 3.00 to 3.15 Å and 2 Sc at 3.32 and 3.48 Å", "Ti1 and Ti2": "3 N at 2.04 to 2.07 Å, 3 Ni at 2.53 to 2.56 Å, 5 Ti at 2.83 to 3.02 Å and 4 Sc at 2.98 to 3.13 Å", "Ni1 and Ni2": "4 Ti at 2.53 to 2.56 Å, 4 Ni at 2.59 to 2.60 Å and 4 Sc at 3.00 to 3.15 Å", "N1 and N2": "4 Ti at 2.04 to 2.07 Å and 2 Sc at 2.30 to 2.31 Å [NTi₄Sc₂ octahedron, angles 86 to 98°]"}, "lowest_mixture_of_other_formulas": [{"formula": "Ti4Ni2N", "space_group": "Fd-3m", "share_of_atoms": 0.492, "formation_energy_eV_per_atom": -0.895, "structure_is_by_analogy": true}, {"formula": "ScN", "space_group": "Fm-3m", "share_of_atoms": 0.333, "formation_energy_eV_per_atom": -2.18, "structure_is_from": "the Materials Project"}, {"formula": "TiNi3", "space_group": "P6_3/mmc", "share_of_atoms": 0.146, "formation_energy_eV_per_atom": -0.465, "structure_is_from": "the Materials Project"}, {"formula": "Ti6N5", "space_group": "C2/m", "share_of_atoms": 0.029, "formation_energy_eV_per_atom": -1.854, "structure_is_from": "Alexandria"}], "energy_above_that_mixture_meV_per_atom": 102}, "structure": {"cell": {"a": 8.978, "b": 5.186, "c": 13.069, "beta": 103.61}, "sites": [["Sc", "8f", 0.0413, 0.0828, 0.8808], ["Ti", "8f", 0.1123, 0.4106, 0.088], ["Ti", "8f", 0.2235, 0.4184, 0.4123], ["Ni", "4e", 0, 0.4289, 0.25], ["Ni", "8f", 0.2444, 0.1606, 0.25], ["N", "4c", 0.25, 0.25, 0], ["N", "8f", 0.0842, 0.2525, 0.5]], "relaxed_in": "r²SCAN", "before_relaxation": {"source": "a calculated one from the Open Quantum Materials Database", "space_group": "C2/c", "cell": {"a": 9.03, "b": 5.211, "c": 13.074, "beta": 103.56}, "sites": [["Sc", "8f", 0.0418, 0.0824, 0.8822], ["Ti", "8f", 0.1124, 0.4111, 0.0877], ["Ti", "8f", 0.2234, 0.4182, 0.4124], ["Ni", "4e", 0, 0.4238, 0.25], ["Ni", "8f", 0.2455, 0.1601, 0.25], ["N", "4c", 0.25, 0.25, 0], ["N", "8f", 0.0835, 0.2502, 0.5]]}}, "notes_on_the_results": {"notes": ["Through its 3 N, Sc shares edges with 1 Sc and 2 Ti, and corners with 1 Sc (Sc–N–Sc 180°) and 8 Ti. Through its 3 N, each Ti shares edges with 1 Sc and 2 Ti, and corners with 4 Sc and 5 Ti (Ti–N–Ti 92 to 180°). That count leaves out Ni.", "The formation energy is relative to hcp Sc (ferromagnetic in r²SCAN, unlike the real metal; the moments lower that metal by about 40 meV per Sc atom), ω-Ti (lower in r²SCAN than its usual form), ferromagnetic fcc Ni and N₂ molecules.", "No lower state came from starting with parallel or opposed spins."]}, "run_times": {"relaxation_and_ground_state": ["The learned potential PET-OMat, first guess at the structure, which DFT may not use (24 atoms): 10 s on 4 vCPUs (Intel Xeon).", "r²SCAN single point (24 atoms, 36 k-points, spin-polarised): 1.7 min on 4 vCPUs (Intel Xeon).", "r²SCAN single point, 11 runs: from 13 s (24 atoms, 120 k-points, light settings) to 2.1 min (24 atoms, 120 k-points, spin-polarised, light settings) on 16 vCPUs (Intel Xeon), summing to 9.5 min.", "r²SCAN relaxation, 2 runs (24 atoms): 27 s (147 k-points, 6 steps) and 50 s (300 k-points, 4 steps) on 16 vCPUs (Intel Xeon).", "r²SCAN single point with band energies (24 atoms, 160 k-points, bands at 201 k-points): 41 s on 16 vCPUs (Intel Xeon).", "Together these used 3.2 vCPU-hours."]}}